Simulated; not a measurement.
{"formula": "BaZnAsF", "space_group": "P4/nmm", "property": "point defect", "of": {"defect": "F vacancy"}, "method": {"name": "DD-RSH-CAM supercell at one k-point, with the atoms held where r²SCAN left them after a search in PBEsol, and corrected for its size", "program": "VASP 6.6.1, with our DFT code for the band gap and the permittivities, and pydefect 0.10.1 for the correction", "known_error": "Seven anion vacancies' levels were 0.2 eV from measured ones on average."}, "notes": ["Charges from +1 to −1 were calculated, in a supercell of 48 atoms whose images lie 9.5 Å apart. There, at one mean-value k-point, away from Γ, VASP relaxed five defect structures with PBEsol, and then, with r²SCAN, the best at each charge that the defect held. A relaxation stops, often at its first step in the second functional, once it is predicted to gain under 4 meV more in the first or 8 meV in the second, and that gain is counted. One that runs out of steps may have up to 50 meV left. The size correction (after Kumagai and Oba) uses a static permittivity of 13.5 to 17.8 by axis.", "A shallow level's depth isn't the hybrid's own, since the model takes its mass and permittivity from the study in r²SCAN. In our tests on seven alkali halides, DD-RSH-CAM's gap was within 0.45 eV of the measured one in five, and 0.8 and 1.3 eV too wide in the two fluorides. So this gap may be too wide, and levels may lie nearer one edge or both than is given."], "caution": "Some of these results are doubtful; see the notes after them.", "structure": {"origin_choice": 2, "cell": {"a": 4.234, "c": 9.566}, "sites": [["Ba", "2c", 0.25, 0.25, 0.3366], ["Zn", "2a", 0.75, 0.25, 0], ["As", "2c", 0.25, 0.25, 0.8455], ["F", "2b", 0.75, 0.25, 0.5]], "relaxed_in": "r²SCAN", "starting_structure": "a calculated one from the Materials Project"}, "values": {"host_band_gap_eV": 1.45, "stable_charges": [1, 0], "transition_levels": [{"charges": "+1/0", "above_valence_band_eV": 1.44, "below_conduction_band_eV": 0.01, "kind": "shallow donor"}]}, "ground_state": {"method": "r²SCAN", "program": "our DFT code", "energy_above_hull_meV_per_atom": 0, "magnetic_order": "none"}, "notes_on_the_results": {"notes": ["VASP then ran DD-RSH-CAM on two of the defect's structures and on the perfect cell, with the atoms held. Those are the states that were stable in r²SCAN or might become so, and the hybrid hasn't tested any other charge. The valence-band top is the perfect cell's highest level, moved by r²SCAN's step from its k-point to the true top, and the gap of 1.5 eV is DD-RSH-CAM's by our DFT code. DD-RSH-CAM's share of exact exchange falls from 100% at short range to 14% at long range, which is the inverse of the crystal's electronic permittivity, and is half way between at 0.4 Å.", "As the Fermi level rises through the gap, the defect's charge goes from +1 to 0. (+1/0) is shallow: no deeper state of its electron was found, and a hydrogen-like model with a calculated band mass of 0.23 free-electron masses binds it by roughly 0.012 eV. No negative state was found to be stable in the gap.", "Counting from the valence-band top, the study from r²SCAN's energies, in HSE06's gap of 1.0 eV, has (+1/0) shallow, about 0.012 eV from the conduction-band bottom by a hydrogen-like model.", "At a charge of +1, its 4 nearest Ba (at first 2.63 Å away) move about 0.15 Å outwards, and its 4 nearest F (at first 2.99 Å away) move about 0.15 Å inwards.", "In DD-RSH-CAM some of the charge is in a band at a charge of 0, so that state is left out.", "These further numbers aren't settled. A state at a charge of 0 isn't counted, since some of the charge is in a band. If it is counted, then by DD-RSH-CAM's own states, at +1 and 0, (+1/0) lies 0.46 eV inside the conduction band. The energy of so spread an electron depends on the cell. At its one k-point, the perfect crystal's lowest empty level lies 0.89 eV above the conduction-band bottom, and the electron gains up to 0.26 eV by exchange with itself.", "The remaining notes are on the crystal's structure and ground state.", "At its size, the gap in r²SCAN is typically 20 to 40% too narrow, by our tests, and can be under half the real one."]}, "run_times": {"this_property": ["Our DFT code, r²SCAN DFPT permittivity and Born charges with their ground state (8 atoms, 256 k-points, further k-points of its own for the field's response): 53 s on 16 vCPUs (AMD EPYC).", "Our DFT code, RPA@r²SCAN dielectric matrix at one q-point with its ground state (8 atoms, 4 k-points, 715 empty bands, 150 eV screening cutoff): 21 s on 16 vCPUs (AMD EPYC).", "Our DFT code, DD-RSH-CAM single point (8 atoms, 147 k-points): 65 s on 16 vCPUs (AMD EPYC).", "Our DFT code, r²SCAN single point (8 atoms, 64 k-points): 8 s on 4 vCPUs (AMD EPYC).", "Our DFT code, HSE06 single point (8 atoms, 147 k-points): 38 s on 16 vCPUs (AMD EPYC).", "Our DFT code, r²SCAN single point with band energies (8 atoms, 147 k-points, bands at 4 k-points): 7 s on 4 vCPUs (AMD EPYC).", "Our DFT code, r²SCAN DFPT Γ-point phonons, permittivity and Born charges with their ground state (8 atoms, 256 k-points, further k-points of its own for the field's response): 78 s on 16 vCPUs (AMD EPYC).", "pydefect, finite-size charge corrections, 5 runs: 2 to 3 s each on 4 vCPUs (AMD EPYC), summing to 13 s.", "Its runs, timed or not, include those on the perfect crystal, and the semilocal search for the defect's structures."]}}